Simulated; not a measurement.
{"material": "amorphous GaScO₃ on InAs", "family": "amorphous insulators on silicon, germanium and other cubic channels", "design": {"channel": "InAs", "host": "Sc", "guest": "Ga", "share": 0.5, "nitrogen": 0}, "what": "one periodic stack of amorphous GaScO₃ and InAs(001), with two interfaces", "formula": "Ga34In48Sc34As40O114", "method": "A stack is periodic, with two abrupt interfaces on InAs(001), and has no native oxide, interlayer, hydrogen or fixed charge. Both of the channel's faces end in In. The insulator has just enough extra anions to take the electrons of the faces' cut bonds. The insulator was melted and quenched between the faces by the learned potential PET-MAD, with every mass set to 25 u, under restraints that keep the channel whole, its back bonds free of anions, the anions apart and the film unpolarised. Then r²SCAN relaxed it for up to about eight steps at one k-point, with the channel's inner planes held, and lined up the two sides by the potentials at their atoms. The insulator's edges are medians over 6 cells of the glass alone, which PET-MAD quenched and r²SCAN relaxed. They are from PBE0 with 1/ε∞ of exact exchange, in one snapshot of PET-MAD's zero-point and 300 K vibrations. The channel's edges are HSE06's at r²SCAN's lattice, with the valence edge raised as spin–orbit coupling raises r²SCAN's. The code is our DFT code, but for the channel's lattice and spin–orbit shift and the glass's ε∞, which are VASP's.", "check_against_measurements": {"summary": "This method failed its check, against internal photoemission from one group on 12 channels and photoemission from seven groups on silicon. Between channels, a change in the insulator's conduction edge over the channel's valence edge was 0.68 eV off (root mean square), where 0.5 was allowed and predicting no change gives 0.70. A change of insulator was 0.69 eV off for electrons, against 0.64, and 0.87 for holes, against 0.92. Without silica, both were about twice as far off as predicting no change. Against internal photoemission, the conduction edges of insulators other than silica lay 0.5 eV too low on silicon, on average, and 0.5 eV too high on germanium. Barriers for holes were 0.7 eV too high on average, and Al₂O₃'s and HfO₂'s on silicon 0.9 to 2.3 eV too high. Nine of the alloy channels weren't compared, SiGe among them. The channel's gap, which the barrier for electrons subtracts, is unchecked, as are the density, the permittivity and the bonds.", "properties": {}}, "caveats": ["The potential feels no long-range field, and it sets where the ions near the interface end up, and so the interface's dipole. Melting eight pairs again in r²SCAN moved their mean barriers by up to 0.7 eV, and the standard errors leave that out.", "A stack has a gap if r²SCAN gives it over 0.3 eV at its one k-point. The others are averaged in, and the mean is unsound if they are the majority.", "By our own rule, a cell is partly crystallised if its cations' strongest Bragg peak is over half a perfect crystal's. Glassy ones have 0.15 to 0.4 of it, and some lie between.", "The hybrid's gaps of these glasses can miss those of real films by about 2 eV either way. Silica's is 9.9 eV against a measured 8.9 (Afanas'ev and Stesmans, 2000)."], "this_stack": {"electron_barrier_ev": 2.562, "hole_barrier_ev": 2.63, "r2scan_gap_at_one_k_point_ev": 1.203}, "mean_of_all_stacks": {"electron_barrier_ev": 2.528, "hole_barrier_ev": 2.666, "percent_with_a_gap": 100.0}, "partly_crystallised": false, "strongest_bragg_peak_of_the_cations": 0.23, "mean_atom_of_the_channel_faces": {"bonds_to_insulator_anions": 2.25, "bonds_to_insulator_cations": 0.438, "bonds_along_the_face": 0.0, "share_with_under_four_bonds": 0.0}, "largest_force_left_ev_angstrom": 0.054, "quench_ps": 13.8, "structure_from_learned_potential": {"lattice_angstrom": [[12.219, 0.0, 0.0], [0.0, 12.219, 0.0], [0.0, 0.0, 33.66]], "sites_fractional": [["In", 0.9825, 0.0066, 0.4566], ["In", 0.2623, 0.27, 0.4606], ["In", 0.0236, 0.5272, 0.4641], ["In", 0.2516, 0.7592, 0.4481], ["In", 0.48, 0.9595, 0.4576], ["In", 0.7205, 0.2475, 0.4663], ["In", 0.4807, 0.495, 0.4466], ["In", 0.7792, 0.7785, 0.4476], ["As", 0.1261, 0.3815, 0.4133], ["As", 0.3762, 0.1226, 0.4167], ["As", 0.1179, 0.8889, 0.4097], ["As", 0.3724, 0.6312, 0.4032], ["As", 0.6241, 0.3715, 0.4103], ["As", 0.8631, 0.142, 0.4147], ["As", 0.6279, 0.8838, 0.4075], ["As", 0.8926, 0.6287, 0.4088], ["In", 0.002, 0.2557, 0.3661], ["In", 0.2531, 0.0061, 0.365], ["In", 0.0048, 0.7547, 0.3623], ["In", 0.246, 0.4959, 0.3627], ["In", 0.497, 0.2449, 0.3649], ["In", 0.7538, 0.0104, 0.3638], ["In", 0.5068, 0.755, 0.3619], ["In", 0.7572, 0.5042, 0.3652], ["As", 0.125, 0.125, 0.3176], ["As", 0.375, 0.375, 0.3176], ["As", 0.125, 0.625, 0.3176], ["As", 0.375, 0.875, 0.3176], ["As", 0.625, 0.125, 0.3176], ["As", 0.875, 0.375, 0.3176], ["As", 0.625, 0.625, 0.3176], ["As", 0.875, 0.875, 0.3176], ["In", 0.0, 0.0, 0.2723], ["In", 0.25, 0.25, 0.2723], ["In", 0.0, 0.5, 0.2723], ["In", 0.25, 0.75, 0.2723], ["In", 0.5, 0.0, 0.2723], ["In", 0.75, 0.25, 0.2723], ["In", 0.5, 0.5, 0.2723], ["In", 0.75, 0.75, 0.2723], ["As", 0.125, 0.375, 0.2269], ["As", 0.375, 0.125, 0.2269], ["As", 0.125, 0.875, 0.2269], ["As", 0.375, 0.625, 0.2269], ["As", 0.625, 0.375, 0.2269], ["As", 0.875, 0.125, 0.2269], ["As", 0.625, 0.875, 0.2269], ["As", 0.875, 0.625, 0.2269], ["In", 0.0, 0.25, 0.1815], ["In", 0.25, 0.0, 0.1815], ["In", 0.0, 0.75, 0.1815], ["In", 0.25, 0.5, 0.1815], ["In", 0.5, 0.25, 0.1815], ["In", 0.75, 0.0, 0.1815], ["In", 0.5, 0.75, 0.1815], ["In", 0.75, 0.5, 0.1815], ["As", 0.125, 0.125, 0.1361], ["As", 0.375, 0.375, 0.1361], ["As", 0.125, 0.625, 0.1361], ["As", 0.375, 0.875, 0.1361], ["As", 0.625, 0.125, 0.1361], ["As", 0.875, 0.375, 0.1361], ["As", 0.625, 0.625, 0.1361], ["As", 0.875, 0.875, 0.1361], ["In", 0.0007, 0.9986, 0.0875], ["In", 0.2536, 0.2476, 0.0907], ["In", 0.0065, 0.4962, 0.0907], ["In", 0.2528, 0.7468, 0.0887], ["In", 0.5009, 0.9969, 0.0894], ["In", 0.7488, 0.2529, 0.0896], ["In", 0.5024, 0.4945, 0.0889], ["In", 0.7483, 0.7529, 0.0927], ["As", 0.1432, 0.3839, 0.0455], ["As", 0.3701, 0.1152, 0.043], ["As", 0.118, 0.8587, 0.0405], ["As", 0.3849, 0.625, 0.0425], ["As", 0.6151, 0.3588, 0.04], ["As", 0.8753, 0.1346, 0.0431], ["As", 0.635, 0.8777, 0.0433], ["As", 0.8718, 0.626, 0.0478], ["In", 0.0347, 0.2375, 0.0048], ["In", 0.2375, 0.9946, 0.9985], ["In", 0.9418, 0.7778, 0.998], ["In", 0.2736, 0.4971, 0.9925], ["In", 0.4837, 0.2264, 0.9898], ["In", 0.7478, 0.013, 0.996], ["In", 0.5414, 0.7249, 0.0005], ["In", 0.7403, 0.5033, 0.0056], ["O", 0.0301, 0.4544, 0.8904], ["Sc", 0.5699, 0.4643, 0.8477], ["Ga", 0.0738, 0.6491, 0.6752], ["O", 0.5202, 0.9706, 0.5182], ["O", 0.1841, 0.8452, 0.8417], ["O", 0.855, 0.744, 0.9414], ["O", 0.7869, 0.5994, 0.6392], ["O", 0.4744, 0.1794, 0.565], ["Sc", 0.2203, 0.1607, 0.8228], ["Ga", 0.572, 0.2721, 0.598], ["Sc", 0.4997, 0.2636, 0.7788], ["O", 0.4893, 0.9728, 0.8972], ["O", 0.297, 0.2058, 0.6232], ["O", 0.3551, 0.0914, 0.852], ["Sc", 0.9113, 0.8649, 0.5418], ["O", 0.9613, 0.8825, 0.7826], ["O", 0.8268, 0.726, 0.7338], ["O", 0.8992, 0.9328, 0.9798], ["O", 0.6999, 0.9061, 0.7556], ["Sc", 0.4885, 0.407, 0.6873], ["O", 0.339, 0.5667, 0.9368], ["O", 0.6276, 0.0355, 0.6926], ["O", 0.6722, 0.5467, 0.8005], ["O", 0.1185, 0.2018, 0.6678], ["O", 0.1915, 0.9112, 0.7585], ["O", 0.0422, 0.9383, 0.9151], ["Ga", 0.3929, 0.4438, 0.53], ["O", 0.5446, 0.399, 0.7444], ["Ga", 0.6964, 0.8999, 0.7006], ["Ga", 0.9671, 0.7672, 0.7459], ["O", 0.462, 0.9581, 0.7539], ["Sc", 0.1114, 0.5381, 0.7576], ["O", 0.891, 0.4776, 0.5777], ["Ga", 0.1181, 0.8292, 0.8918], ["O", 0.5217, 0.2759, 0.65], ["O", 0.0358, 0.7086, 0.8862], ["Ga", 0.5018, 0.0605, 0.8505], ["O", 0.8866, 0.881, 0.4813], ["Sc", 0.6742, 0.7324, 0.7609], ["O", 0.6008, 0.3214, 0.8233], ["O", 0.8601, 0.26, 0.837], ["Sc", 0.136, 0.5102, 0.5998], ["Sc", 0.2495, 0.3138, 0.7476], ["O", 0.4771, 0.764, 0.9456], ["Sc", 0.3053, 0.5987, 0.6647], ["O", 0.4328, 0.5159, 0.8232], ["O", 0.2361, 0.2538, 0.5225], ["O", 0.287, 0.0168, 0.535], ["O", 0.8626, 0.1658, 0.6216], ["Ga", 0.6104, 0.049, 0.9218], ["O", 0.2645, 0.3651, 0.8882], ["O", 0.1255, 0.5613, 0.9579], ["Ga", 0.3803, 0.8489, 0.9163], ["O", 0.9823, 0.5636, 0.7147], ["Sc", 0.8898, 0.3388, 0.6093], ["Sc", 0.2915, 0.4352, 0.8338], ["Ga", 0.2816, 0.7229, 0.8391], ["Ga", 0.1879, 0.309, 0.6376], ["O", 0.8762, 0.5519, 0.4994], ["O", 0.6315, 0.1222, 0.8739], ["O", 0.3048, 0.7044, 0.7858], ["O", 0.4332, 0.9142, 0.5971], ["O", 0.9368, 0.3223, 0.6655], ["O", 0.3175, 0.0346, 0.6769], ["O", 0.5552, 0.103, 0.8027], ["O", 0.8258, 0.0809, 0.797], ["Ga", 0.2067, 0.634, 0.5308], ["O", 0.9776, 0.7941, 0.6126], ["Sc", 0.8049, 0.1371, 0.5624], ["O", 0.2719, 0.5084, 0.5519], ["O", 0.0506, 0.3308, 0.9537], ["O", 0.3459, 0.2956, 0.8025], ["O", 0.1373, 0.1191, 0.5799], ["O", 0.3692, 0.8448, 0.4792], ["Sc", 0.0731, 0.2578, 0.5397], ["Ga", 0.7332, 0.6371, 0.8395], ["O", 0.7089, 0.3565, 0.6052], ["Sc", 0.3111, 0.0176, 0.7368], ["Ga", 0.6183, 0.4513, 0.5319], ["O", 0.457, 0.1599, 0.7314], ["Sc", 0.1765, 0.0604, 0.6376], ["O", 0.6774, 0.1959, 0.7579], ["O", 0.2342, 0.1466, 0.7632], ["O", 0.3097, 0.9753, 0.9401], ["O", 0.6806, 0.5602, 0.5615], ["Ga", 0.9524, 0.8849, 0.6548], ["Sc", 0.7733, 0.6154, 0.9246], ["O", 0.6804, 0.7007, 0.4865], ["Sc", 0.479, 0.6243, 0.9111], ["O", 0.3754, 0.3652, 0.9757], ["O", 0.4286, 0.2066, 0.9271], ["O", 0.1969, 0.6338, 0.7113], ["O", 0.8012, 0.9181, 0.6618], ["O", 0.9845, 0.1679, 0.8998], ["Sc", 0.7041, 0.1943, 0.8245], ["Ga", 0.9671, 0.164, 0.6655], ["O", 0.6094, 0.1145, 0.9714], ["O", 0.51, 0.3867, 0.5632], ["Ga", 0.0828, 0.0792, 0.9255], ["O", 0.0235, 0.389, 0.5047], ["O", 0.5687, 0.5166, 0.6484], ["Sc", 0.3816, 0.8833, 0.5424], ["O", 0.6579, 0.1246, 0.5957], ["O", 0.1609, 0.6343, 0.4791], ["O", 0.1077, 0.2869, 0.8314], ["O", 0.0232, 0.0167, 0.6572], ["O", 0.6329, 0.6078, 0.8804], ["Ga", 0.825, 0.1674, 0.7503], ["O", 0.6445, 0.6105, 0.9679], ["O", 0.0753, 0.8839, 0.544], ["O", 0.7408, 0.7673, 0.8153], ["O", 0.5122, 0.7106, 0.7681], ["Sc", 0.9149, 0.6348, 0.5979], ["O", 0.5082, 0.5294, 0.5062], ["O", 0.0138, 0.5557, 0.6379], ["Sc", 0.3107, 0.1613, 0.5632], ["Ga", 0.5765, 0.0657, 0.7458], ["Ga", 0.5405, 0.6456, 0.6785], ["O", 0.2119, 0.9043, 0.6225], ["Sc", 0.1039, 0.3008, 0.895], ["Ga", 0.3861, 0.3586, 0.9209], ["O", 0.8637, 0.9596, 0.8612], ["O", 0.2328, 0.7746, 0.9218], ["O", 0.6889, 0.1459, 0.515], ["O", 0.8454, 0.99, 0.5645], ["O", 0.8467, 0.5899, 0.8688], ["O", 0.0037, 0.4815, 0.8023], ["O", 0.9319, 0.2719, 0.7598], ["Ga", 0.2181, 0.7636, 0.7448], ["Sc", 0.8202, 0.5922, 0.6977], ["O", 0.4262, 0.5585, 0.7072], ["O", 0.3317, 0.8205, 0.7102], ["O", 0.2443, 0.4518, 0.642], ["Sc", 0.814, 0.9168, 0.8058], ["O", 0.4943, 0.4464, 0.8995], ["Ga", 0.6716, 0.4764, 0.7515], ["O", 0.2723, 0.7568, 0.5511], ["O", 0.375, 0.3868, 0.4787], ["O", 0.0161, 0.7876, 0.693], ["Sc", 0.9386, 0.1051, 0.8477], ["Ga", 0.9713, 0.3329, 0.8094], ["O", 0.0843, 0.7048, 0.7716], ["Ga", 0.5772, 0.0829, 0.5464], ["Ga", 0.1015, 0.9199, 0.8019], ["Ga", 0.6874, 0.5073, 0.6139], ["O", 0.7978, 0.4446, 0.7259], ["O", 0.7345, 0.3778, 0.5086], ["O", 0.8388, 0.7264, 0.5562], ["Sc", 0.7447, 0.0795, 0.6509], ["O", 0.0859, 0.055, 0.8248], ["O", 0.3469, 0.3217, 0.6995], ["O", 0.1959, 0.1511, 0.8985], ["O", 0.6559, 0.6027, 0.7179], ["O", 0.2618, 0.4795, 0.7755], ["O", 0.9043, 0.2676, 0.5519], ["Sc", 0.8701, 0.8988, 0.9199], ["O", 0.113, 0.3863, 0.7318], ["O", 0.2139, 0.5926, 0.859], ["Ga", 0.3364, 0.0993, 0.9081], ["O", 0.4247, 0.7047, 0.6481], ["O", 0.4, 0.7437, 0.873], ["O", 0.7249, 0.9612, 0.9349], ["O", 0.5841, 0.7946, 0.698], ["Ga", 0.4646, 0.8199, 0.7354], ["O", 0.0898, 0.3458, 0.5949], ["Ga", 0.2089, 0.6218, 0.9159], ["Ga", 0.8823, 0.4173, 0.5267], ["Ga", 0.1349, 0.0176, 0.538], ["Sc", 0.402, 0.1825, 0.6728], ["Sc", 0.4043, 0.5796, 0.7686], ["Sc", 0.0075, 0.578, 0.8545], ["Sc", 0.1393, 0.7874, 0.5901], ["Ga", 0.0049, 0.4724, 0.945], ["O", 0.8487, 0.1237, 0.6992], ["Sc", 0.3606, 0.8657, 0.6439], ["O", 0.0808, 0.6339, 0.5638], ["O", 0.8582, 0.5011, 0.9558], ["O", 0.0549, 0.1012, 0.5022], ["O", 0.1881, 0.6734, 0.6339], ["Ga", 0.7649, 0.6377, 0.5227], ["O", 0.1176, 0.1045, 0.9778], ["Sc", 0.9548, 0.3881, 0.717]]}, "structure_after_r2scan": {"lattice_angstrom": [[12.219, 0.0, 0.0], [0.0, 12.219, 0.0], [0.0, 0.0, 33.66]], "sites_fractional": [["In", 0.9754, 0.0008, 0.4571], ["In", 0.2576, 0.2668, 0.4607], ["In", 0.0194, 0.521, 0.4648], ["In", 0.2471, 0.7544, 0.4486], ["In", 0.475, 0.955, 0.4583], ["In", 0.7133, 0.2405, 0.4665], ["In", 0.4778, 0.4923, 0.4471], ["In", 0.7734, 0.7752, 0.4478], ["As", 0.1228, 0.3787, 0.4132], ["As", 0.374, 0.1201, 0.4172], ["As", 0.1152, 0.8867, 0.4104], ["As", 0.3702, 0.6291, 0.4036], ["As", 0.6221, 0.3695, 0.4106], ["As", 0.8602, 0.1401, 0.415], ["As", 0.6246, 0.8832, 0.4078], ["As", 0.8911, 0.6273, 0.4094], ["In", 0.0, 0.2531, 0.3662], ["In", 0.2512, 0.004, 0.3655], ["In", 0.0032, 0.7528, 0.3627], ["In", 0.2442, 0.4939, 0.3631], ["In", 0.495, 0.2432, 0.3654], ["In", 0.7525, 0.0085, 0.3641], ["In", 0.5051, 0.7532, 0.3624], ["In", 0.7562, 0.5037, 0.3659], ["As", 0.125, 0.125, 0.3176], ["As", 0.375, 0.375, 0.3176], ["As", 0.125, 0.625, 0.3176], ["As", 0.375, 0.875, 0.3176], ["As", 0.625, 0.125, 0.3176], ["As", 0.875, 0.375, 0.3176], ["As", 0.625, 0.625, 0.3176], ["As", 0.875, 0.875, 0.3176], ["In", 0.0, 0.0, 0.2723], ["In", 0.25, 0.25, 0.2723], ["In", 0.0, 0.5, 0.2723], ["In", 0.25, 0.75, 0.2723], ["In", 0.5, 0.0, 0.2723], ["In", 0.75, 0.25, 0.2723], ["In", 0.5, 0.5, 0.2723], ["In", 0.75, 0.75, 0.2723], ["As", 0.125, 0.375, 0.2269], ["As", 0.375, 0.125, 0.2269], ["As", 0.125, 0.875, 0.2269], ["As", 0.375, 0.625, 0.2269], ["As", 0.625, 0.375, 0.2269], ["As", 0.875, 0.125, 0.2269], ["As", 0.625, 0.875, 0.2269], ["As", 0.875, 0.625, 0.2269], ["In", 0.0, 0.25, 0.1815], ["In", 0.25, 0.0, 0.1815], ["In", 0.0, 0.75, 0.1815], ["In", 0.25, 0.5, 0.1815], ["In", 0.5, 0.25, 0.1815], ["In", 0.75, 0.0, 0.1815], ["In", 0.5, 0.75, 0.1815], ["In", 0.75, 0.5, 0.1815], ["As", 0.125, 0.125, 0.1361], ["As", 0.375, 0.375, 0.1361], ["As", 0.125, 0.625, 0.1361], ["As", 0.375, 0.875, 0.1361], ["As", 0.625, 0.125, 0.1361], ["As", 0.875, 0.375, 0.1361], ["As", 0.625, 0.625, 0.1361], ["As", 0.875, 0.875, 0.1361], ["In", 0.0009, 0.9969, 0.0874], ["In", 0.2536, 0.2474, 0.0908], ["In", 0.0077, 0.4951, 0.0905], ["In", 0.253, 0.7458, 0.0883], ["In", 0.5012, 0.996, 0.0893], ["In", 0.7482, 0.2527, 0.0894], ["In", 0.5022, 0.4944, 0.0882], ["In", 0.749, 0.7517, 0.0917], ["As", 0.1426, 0.3807, 0.045], ["As", 0.3695, 0.1146, 0.0434], ["As", 0.1154, 0.855, 0.0401], ["As", 0.3832, 0.6228, 0.0412], ["As", 0.6137, 0.3571, 0.0393], ["As", 0.8718, 0.1301, 0.0434], ["As", 0.6303, 0.8739, 0.0426], ["As", 0.8767, 0.6272, 0.0471], ["In", 0.0323, 0.2309, 0.006], ["In", 0.2372, 0.9915, 0.9996], ["In", 0.9393, 0.7793, 0.9957], ["In", 0.2714, 0.494, 0.9914], ["In", 0.4785, 0.2246, 0.9888], ["In", 0.7402, 0.0116, 0.9959], ["In", 0.5407, 0.7198, 0.9983], ["In", 0.7438, 0.5017, 0.0068], ["O", 0.0216, 0.4423, 0.8909], ["Sc", 0.5674, 0.4551, 0.8468], ["Ga", 0.0653, 0.639, 0.6751], ["O", 0.5142, 0.9633, 0.5188], ["O", 0.1661, 0.8249, 0.842], ["O", 0.8543, 0.744, 0.9397], ["O", 0.7805, 0.5889, 0.639], ["O", 0.4678, 0.1723, 0.5647], ["Sc", 0.2105, 0.1502, 0.8226], ["Ga", 0.5649, 0.2648, 0.5978], ["Sc", 0.4899, 0.2547, 0.779], ["O", 0.4844, 0.9585, 0.8961], ["O", 0.2897, 0.1963, 0.623], ["O", 0.3444, 0.0798, 0.8527], ["Sc", 0.9034, 0.8578, 0.5432], ["O", 0.9511, 0.8712, 0.7825], ["O", 0.8182, 0.7124, 0.7355], ["O", 0.8921, 0.9347, 0.9795], ["O", 0.6923, 0.8972, 0.7547], ["Sc", 0.4796, 0.3982, 0.6869], ["O", 0.3274, 0.5605, 0.934], ["O", 0.619, 0.0285, 0.6916], ["O", 0.6695, 0.5382, 0.8004], ["O", 0.1105, 0.1939, 0.6673], ["O", 0.1833, 0.8998, 0.7592], ["O", 0.035, 0.9247, 0.9162], ["Ga", 0.3873, 0.4376, 0.53], ["O", 0.5344, 0.3919, 0.7446], ["Ga", 0.6858, 0.8925, 0.6998], ["Ga", 0.9577, 0.7566, 0.7457], ["O", 0.4535, 0.9498, 0.7524], ["Sc", 0.1056, 0.5272, 0.7579], ["O", 0.8887, 0.4688, 0.5766], ["Ga", 0.1155, 0.818, 0.8944], ["O", 0.5143, 0.2673, 0.6498], ["O", 0.0558, 0.6798, 0.8964], ["Ga", 0.4915, 0.0495, 0.8502], ["O", 0.879, 0.8774, 0.4823], ["Sc", 0.6651, 0.7245, 0.761], ["O", 0.5936, 0.312, 0.8223], ["O", 0.8476, 0.252, 0.8378], ["Sc", 0.1272, 0.5003, 0.5987], ["Sc", 0.2418, 0.3032, 0.7472], ["O", 0.4753, 0.7513, 0.9429], ["Sc", 0.2969, 0.591, 0.6633], ["O", 0.4315, 0.5076, 0.8213], ["O", 0.231, 0.2477, 0.5222], ["O", 0.2801, 0.0093, 0.5343], ["O", 0.8552, 0.1589, 0.6211], ["Ga", 0.6002, 0.0425, 0.9216], ["O", 0.2537, 0.3502, 0.8864], ["O", 0.1215, 0.5478, 0.9602], ["Ga", 0.3786, 0.8429, 0.9158], ["O", 0.9742, 0.5522, 0.7145], ["Sc", 0.8817, 0.3311, 0.609], ["Sc", 0.2909, 0.4293, 0.8339], ["Ga", 0.2723, 0.7106, 0.8376], ["Ga", 0.1816, 0.3004, 0.6373], ["O", 0.8683, 0.5398, 0.4976], ["O", 0.6204, 0.1124, 0.8734], ["O", 0.2958, 0.6933, 0.7844], ["O", 0.4247, 0.9099, 0.5976], ["O", 0.9288, 0.3145, 0.6652], ["O", 0.3089, 0.0254, 0.6766], ["O", 0.5438, 0.0936, 0.8024], ["O", 0.8184, 0.0724, 0.7964], ["Ga", 0.2015, 0.6272, 0.5308], ["O", 0.9677, 0.7875, 0.6112], ["Sc", 0.7987, 0.1282, 0.562], ["O", 0.2659, 0.5015, 0.5517], ["O", 0.0415, 0.3192, 0.9538], ["O", 0.3355, 0.2846, 0.8025], ["O", 0.1312, 0.1113, 0.5793], ["O", 0.3658, 0.8391, 0.4792], ["Sc", 0.0671, 0.2493, 0.5393], ["Ga", 0.7285, 0.6307, 0.8396], ["O", 0.702, 0.3492, 0.6051], ["Sc", 0.3007, 0.007, 0.7363], ["Ga", 0.6125, 0.4432, 0.5323], ["O", 0.4479, 0.1531, 0.7312], ["Sc", 0.1683, 0.0525, 0.6371], ["O", 0.6675, 0.1848, 0.7576], ["O", 0.2252, 0.1362, 0.763], ["O", 0.3112, 0.9712, 0.9421], ["O", 0.6763, 0.5522, 0.5613], ["Ga", 0.9431, 0.8765, 0.6541], ["Sc", 0.7722, 0.6128, 0.9248], ["O", 0.6744, 0.6882, 0.4841], ["Sc", 0.4642, 0.6172, 0.9064], ["O", 0.3716, 0.3616, 0.974], ["O", 0.42, 0.1995, 0.9263], ["O", 0.1884, 0.6235, 0.7107], ["O", 0.7926, 0.9093, 0.6616], ["O", 0.9724, 0.1511, 0.9013], ["Sc", 0.6945, 0.1834, 0.8243], ["Ga", 0.9594, 0.1566, 0.6651], ["O", 0.6017, 0.1119, 0.9706], ["O", 0.5032, 0.3798, 0.5635], ["Ga", 0.0725, 0.0667, 0.9275], ["O", 0.0191, 0.3811, 0.5045], ["O", 0.5603, 0.5087, 0.6479], ["Sc", 0.3757, 0.8764, 0.5428], ["O", 0.6513, 0.1179, 0.5953], ["O", 0.1576, 0.6283, 0.4789], ["O", 0.0857, 0.2638, 0.8329], ["O", 0.0137, 0.0085, 0.6562], ["O", 0.631, 0.5946, 0.8808], ["Ga", 0.8151, 0.158, 0.7495], ["O", 0.6526, 0.6103, 0.9702], ["O", 0.0674, 0.8772, 0.5435], ["O", 0.7263, 0.7621, 0.8158], ["O", 0.5029, 0.7019, 0.7671], ["Sc", 0.9063, 0.6258, 0.5972], ["O", 0.5037, 0.5231, 0.5068], ["O", 0.007, 0.5481, 0.637], ["Sc", 0.3042, 0.1531, 0.5629], ["Ga", 0.5666, 0.0583, 0.7449], ["Ga", 0.5323, 0.6378, 0.6777], ["O", 0.2032, 0.8972, 0.6217], ["Sc", 0.0925, 0.2871, 0.8953], ["Ga", 0.3754, 0.3497, 0.9192], ["O", 0.8575, 0.9536, 0.8606], ["O", 0.2358, 0.7721, 0.9229], ["O", 0.6833, 0.1362, 0.5145], ["O", 0.8347, 0.9802, 0.5671], ["O", 0.8496, 0.5987, 0.868], ["O", 0.9994, 0.4706, 0.8038], ["O", 0.9194, 0.2643, 0.7601], ["Ga", 0.209, 0.7533, 0.744], ["Sc", 0.8117, 0.5825, 0.6979], ["O", 0.4168, 0.5498, 0.7058], ["O", 0.3217, 0.8128, 0.7097], ["O", 0.2364, 0.4436, 0.6409], ["Sc", 0.8043, 0.9088, 0.8056], ["O", 0.4799, 0.4385, 0.8963], ["Ga", 0.6626, 0.468, 0.7513], ["O", 0.2655, 0.7506, 0.5512], ["O", 0.3703, 0.383, 0.4782], ["O", 0.0035, 0.7765, 0.6923], ["Sc", 0.9344, 0.0993, 0.8467], ["Ga", 0.9579, 0.3241, 0.8097], ["O", 0.0751, 0.6942, 0.7711], ["Ga", 0.5711, 0.076, 0.5463], ["Ga", 0.0912, 0.9059, 0.8021], ["Ga", 0.6788, 0.4998, 0.6137], ["O", 0.7882, 0.4354, 0.7255], ["O", 0.7275, 0.368, 0.5092], ["O", 0.8346, 0.7152, 0.5539], ["Sc", 0.7376, 0.0704, 0.6498], ["O", 0.0803, 0.04, 0.8253], ["O", 0.338, 0.3127, 0.6987], ["O", 0.1842, 0.139, 0.9], ["O", 0.6462, 0.5938, 0.7176], ["O", 0.2562, 0.4684, 0.7752], ["O", 0.8978, 0.2589, 0.5514], ["Sc", 0.8599, 0.9, 0.9196], ["O", 0.1036, 0.3755, 0.7332], ["O", 0.21, 0.5782, 0.8565], ["Ga", 0.3256, 0.0928, 0.9085], ["O", 0.4167, 0.6972, 0.6474], ["O", 0.3918, 0.7359, 0.8704], ["O", 0.7135, 0.9549, 0.9355], ["O", 0.5747, 0.7861, 0.6972], ["Ga", 0.4552, 0.8109, 0.7346], ["O", 0.0837, 0.3361, 0.5946], ["Ga", 0.1938, 0.6177, 0.9164], ["Ga", 0.8769, 0.4075, 0.526], ["Ga", 0.1285, 0.0097, 0.5376], ["Sc", 0.3948, 0.1728, 0.6725], ["Sc", 0.3976, 0.5696, 0.767], ["Sc", 0.0086, 0.5658, 0.8554], ["Sc", 0.1307, 0.7799, 0.5898], ["Ga", 0.0011, 0.4627, 0.9458], ["O", 0.8402, 0.1168, 0.6983], ["Sc", 0.3511, 0.8584, 0.6438], ["O", 0.0747, 0.6262, 0.5631], ["O", 0.8561, 0.4977, 0.9558], ["O", 0.0476, 0.0948, 0.5026], ["O", 0.1798, 0.6686, 0.6341], ["Ga", 0.7587, 0.6272, 0.5209], ["O", 0.1118, 0.0955, 0.9792], ["Sc", 0.946, 0.3787, 0.7169]]}, "definitions": "The barrier for holes is the channel's valence edge less the insulator's, and that for electrons is the insulator's conduction edge less the channel's. By our own rule, the glass's valence edge passes over one filled level for every 20 anions, which in oxides usually puts it 0.2 to 0.7 eV under the highest, and with nitrogen can put it further. Its conduction edge passes over up to as many empty levels that are spread over fewer than ten atoms.", "run_times": ["r²SCAN and HSE06 on the channel's crystal in our DFT code (8 atoms): 52 s on 16 vCPUs (AMD EPYC).", "melt, quench and vibrations of the glass with PET-MAD, 6 runs (115 atoms): 1,742 to 2,979 s each on 4 vCPUs (AMD EPYC, Intel Xeon).", "r²SCAN relaxation of the glass in our DFT code, 6 runs (115 atoms): 110 to 466 s each on 16 vCPUs (AMD EPYC, Intel Xeon).", "levels of the glass in our DFT code, once with HSE06 and twice with dielectric-dependent PBE0, 6 runs (115 atoms): 327 to 579 s each on 16 vCPUs (AMD EPYC).", "melt and quench of the insulator on the channel with PET-MAD, 10 runs (270 atoms): 795 to 1,734 s each on 16 vCPUs (AMD EPYC, Intel Xeon).", "r²SCAN relaxation of the stack in our DFT code, 10 runs (270 atoms): 288 to 1,091 s each on 16 vCPUs (AMD EPYC, Intel Xeon)."]}